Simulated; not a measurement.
{"formula": "LiBaAlBi2", "space_group": "I-4m2", "property": "spin–orbit splittings at the band edges", "method": {"name": "r²SCAN with spin–orbit coupling", "program": "dft", "known_error": "In our tests on 11 semiconductors with no atom heavier than tellurium, r²SCAN's split-off energies were typically 5% under the measured ones (in Carrier and Wei, arXiv:cond-mat/0403409), while its gaps are usually too narrow, and its spin splittings have had only one test against measurement (Sakano et al., arXiv:1205.3005)."}, "notes": ["The bands, and so the gap, were made self-consistent with spin–orbit coupling, with no atom moved.", "The remaining notes are on the crystal's structure and ground state.", "Without spin–orbit coupling, the gap in r²SCAN+rVV10 of a compound of Pb, Bi or Po can be far wider than the real one, as it is in PbTe and Bi₂Te₃.", "With spin–orbit coupling a gap in r²SCAN+rVV10 is usually too narrow, so it needn't be nearer the real one than the gap without."], "structure": {"cell": {"a": 4.481, "c": 14.661}, "sites": [["Li", "2a", 0, 0, 0], ["Ba", "2c", 0, 0.5, 0.25], ["Al", "2b", 0, 0, 0.5], ["Bi", "4f", 0, 0.5, 0.6187]], "relaxed_in": "r²SCAN+rVV10", "starting_structure": "a guess, made by putting other elements into another crystal's structure, and relaxing or resizing it with learned potentials"}, "values": {"r²SCAN_gap_without_the_coupling_eV": 0.3, "r²SCAN_gap_with_the_coupling_eV": 0.0}, "ground_state": {"method": "r²SCAN+rVV10", "program": "dft", "energy_above_hull_meV_per_atom": 0, "magnetic_order": "none"}, "notes_on_the_results": {"notes": ["With the coupling any gap is under 0.05 eV in this functional, so there are no band edges to tell of."]}, "run_times": {"this_property": ["r²SCAN single point, 2 runs (5 atoms): 5 s (75 k-points) and 7 s (243 k-points) on 4 vCPUs (Intel Xeon).", "r²SCAN single point with band energies, 3 runs (5 atoms, 147 k-points): from 6 s (bands at 12 k-points) to 16 s (bands at 87 k-points) on 4 vCPUs (Intel Xeon), summing to 29 s.", "r²SCAN+SOC single point with band energies (5 atoms, 100 k-points, with a search for the band edges over many further k-points): 20 s on 16 vCPUs (Intel Xeon).", "Together these used 8.1 vCPU-minutes."]}}